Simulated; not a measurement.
{"formula": "Ni2Fe3Nb(PO4)6", "space_group": "R3", "property": "orbital make-up of the electronic states", "method": {"name": "r²SCAN+U (U = 2.4 eV on Ni and 2.5 eV on Fe), with Löwdin's projections of the states", "program": "our DFT code", "known_error": "In our tests on eleven compounds of Cr to Ni, VASP's U, which acts on other orbitals than our DFT code's, gave the d states 1 to 9 points more of the valence edge, in one made the lowest empty state another band's, and moved the d states' centre up by up to 0.4 eV and the anion's p down by up to 0.6 in the five where those were compared, while another choice of orbitals often changes a share by 10 to 60% of itself."}, "notes": ["Our DFT code projects the states on free atoms' orbitals, made orthogonal by Löwdin's method, and our own script averages over energy, so counts and shares are approximate.", "A shell's centre is the mean energy of the middle 80% of its filled states, over all its element's atoms, and its marks are the means around their 10% and 90% points. Its count includes its share of the bonds, so a formally empty shell has one too.", "What a shell has below the lowest energy that is counted, as in the 2s bands of N, O and F, is left out, so its count can be short.", "Energies are from the valence-band top, and states are counted down to −12 eV. A shell may have gaps between its marks, so its centre is a mean and needn't be a level. Weight in a distant band can pull a mark far out, and the centre too.", "The U lowers the filled states of the shell that it acts on and raises the empty ones, so these figures depend on its size.", "The shares of the highest filled and the lowest empty state are means over any states that are degenerate with them. Those within 0.3 eV can differ, since a flatter band nearby can outweigh that state.", "The rest of the states lies in shells that aren't named, such as most elements' outer s, or in no orbital, as between the atoms. Most metals' empty p shells aren't projected on, so their neighbours' counts and shares take in part of that weight.", "The remaining notes are on the crystal's structure and ground state.", "In our tests on oxides, the gap in r²SCAN with a U missed measured ones by 0.5 eV on average, and was about as often too wide as too narrow.", "r²SCAN+U can choose the wrong magnetic order, or give one to a crystal that really has none."], "caution": "The crystal's structure or ground state is in some doubt; see the notes after the results.", "structure": {"cell": {"a": 8.59, "c": 20.488}, "sites": [["Ni", "3a", 0, 0, -0.0018], ["Ni", "3a", 0, 0, 0.495], ["Fe", "3a", 0, 0, 0.1398], ["Fe", "3a", 0, 0, 0.3508], ["Fe", "3a", 0, 0, 0.6373], ["Nb", "3a", 0, 0, 0.8509], ["P", "9b", 0.0041, 0.7086, 0.2446], ["P", "9b", 0.0332, 0.366, 0.4081], ["O", "9b", 0.003, 0.8035, 0.3064], ["O", "9b", 0.0124, 0.1955, 0.8025], ["O", "9b", 0.0095, 0.8308, 0.9185], ["O", "9b", 0.0199, 0.1843, 0.4214], ["O", "9b", 0.1398, 0.4647, 0.3488], ["O", "9b", 0.1451, 0.6822, 0.8503], ["O", "9b", 0.1664, 0.4873, 0.7356], ["O", "9b", 0.169, 0.6856, 0.2351]], "relaxed_in": "r²SCAN+U (U = 2.4 eV on Ni and 2.5 eV on Fe)", "starting_structure": "a calculated one from the Materials Project"}, "values": {"filled_shells": {"Ni 3d": {"electrons_per_atom": 8.2, "centre_eV": -2.88, "lower_mark_eV": -5.4, "upper_mark_eV": -1.4}, "Fe 3d": {"electrons_per_atom": 5.6, "centre_eV": -5.54, "lower_mark_eV": -7.6, "upper_mark_eV": -1.6}, "Nb 4d": {"electrons_per_atom": 2.5, "centre_eV": -4.98, "lower_mark_eV": -8.5, "upper_mark_eV": -1.6}, "P 3p": {"electrons_per_atom": 1.0, "centre_eV": -5.2, "lower_mark_eV": -7.1, "upper_mark_eV": -2.2}, "O 2p": {"electrons_per_atom": 5.1, "centre_eV": -3.01, "lower_mark_eV": -7.0, "upper_mark_eV": -0.5}}, "shares_within_0.3_eV_of_the_valence_band_top_percent": {"O 2p": 92, "Fe 3d": 4, "Ni 3d": 1, "the rest": 2}, "shares_within_0.3_eV_of_the_conduction_band_bottom_percent": {"Fe 3d": 84, "O 2p": 8, "Nb 4d": 5, "P 3p": 1, "Ni 3d": 1, "the rest": 2}, "shares_of_the_highest_filled_state_percent": {"O 2p": 99, "the rest": 1}, "shares_of_the_lowest_empty_state_percent": {"Fe 3d": 67, "Nb 4d": 21, "O 2p": 6, "P 3p": 1, "the rest": 5}, "other_spins_edge_below_the_valence_band_top_eV": 0.01, "other_spins_edge_above_the_conduction_band_bottom_eV": 0.2, "top_and_bottom_have_opposite_spins": false}, "ground_state": {"method": "r²SCAN+U", "program": "our DFT code", "energy_above_hull_meV_per_atom": 26, "magnetic_order": "ferrimagnetic", "kind_of_order_is_decided_in_this_method": false}, "notes_on_the_results": {"notes": ["The remaining notes are on the crystal's structure and ground state.", "The magnetic order is undecided, since the lowest states are too close to rank with confidence."]}, "run_times": {"this_property": ["Our DFT code, r²SCAN+U single point with density of states (36 atoms, 4×4×4 k-mesh, 8×8×8 k-mesh for the density of states, spin-polarised): 3.8 min on 16 vCPUs (AMD EPYC)."]}}